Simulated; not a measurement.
{"title": "Dissociative adsorption, on bare Mo(110): CoCp₂ dissociates at its bond to Cp", "sort": "dissociative adsorption", "process": "Steps of this sort occur in chemical vapour and atomic layer deposition. These molecules and this surface are one of many combinations that were calculated for comparison, and need not be a working process.", "equation": "CoCp₂ → Co(C₅H₅)* + C₅H₅*", "notation": "A star marks what is bound to the surface. Cp is cyclopentadienyl.", "surface": "bare Mo(110)", "molecules": ["CoCp₂, bis(cyclopentadienyl)cobalt"], "series": [{"series": "on several surfaces: CoCp₂ dissociates at its bond to Cp", "what_changes": "the surface", "here": "bare Mo(110)"}, {"series": "on bare Mo(110): M(C₅H₅)₂ dissociates at its bond to Cp", "what_changes": "the central atom M", "here": "Co"}], "method": {"slab": "The slab was cut from the bulk crystal, with 4 atomic layers. The lowest 2 are held at the bulk's places. The cell has r²SCAN+rVV10's own lattice constants. For this record DFT relaxed all but the 32 held atoms of the slab's 64 (Mo₆₄), in a periodic cell of 10.89 by 10.89 Å at 109° (1.12 nm²) that is 25 Å high.", "dft": "Plane-wave PAW DFT in our DFT code, with a cutoff of 510 eV (around which the plane waves fade out), a 3×3 mesh of k-points centred on Γ, Gaussian smearing of 0.2 eV and a dipole correction. Each gas is one molecule in a box, at the same cutoff. Structures were converged on r²SCAN+rVV10's own forces, to 0.03 eV/Å unless a doubt says otherwise, by our optimiser, in which a learned potential only chooses the next point. Each energy is then a single point with a search for lower electronic states, magnetic ones included. The values in rev-vdW-DF2 and RPBE are such single points on r²SCAN+rVV10's structures, and not those methods' own minima or saddles. RPBE has no dispersion term, so can put a state that dispersion binds, as it does a large adsorbed molecule, far too high.", "search": "Paths were searched with the potential PET-MAD (PET-MAD-S 1.6, learned from r²SCAN without spin), with D3(BJ) added. From 4 choices of reacting atoms it relaxed 224 poses with the bonds half made, tried to climb from 36 of them to saddles, and drove the bonds from 20 other starts, and found 7 paths, repeats included. The choices were of these sorts: over one Mo atom; with the molecule's Co brought to a Mo atom bonded to ten Mo, and its C to a Mo atom bonded to ten Mo. A second learned potential made 153 further searches for saddles and relaxed 200 poses of the adsorbed gas. 4 of the lowest paths were then tried in DFT. The record gives one that runs downhill from the gas if there is one, and otherwise the lowest, preferring those without side reactions. Each saddle has a negative curvature in DFT, and was followed down on both sides. A lower path, or another reaction altogether, may exist. Any barrier between the gas and the path's start wasn't searched for in DFT.", "zero_point_terms": "They are harmonic, from the vibrations of 12 atoms at and around the reacting bonds, with all the others held. Each is for r²SCAN+rVV10's own states, and needn't suit a method whose value is between others. None is given for a value whose free molecule isn't wholly among those atoms.", "warnings": "The optimiser's points go through the program's interface for dynamics, which can warn of a trajectory's energy whenever the search jumps to an unrelated structure. A real change of electronic state at a given structure shows against its single point, and is then listed as a doubt."}, "known_errors": ["This sort of step missed our check against measurements. Against 10 barriers from the gas to the dissociation of H₂, CH₄ and NH₃ on elemental metals, derived from experiments, r²SCAN+rVV10 was off by 0.34 eV on average (55% of their mean size), and too low in 9. Of 24 differences over 0.3 eV between those cases, r²SCAN+rVV10 had the right sign in 24, and was off by 0.26 eV (35%) on average. Most of the references are for a rigid face, where ours relaxes. That of H₂ on Ru is on the way in from the gas, where ours is a later saddle. No precursor was checked.", "In 97 random steps of this kind, searched with one potential, a second search with twice the tries found a path more than 0.1 eV lower, or one with no barrier, in 16, where barriers averaged 0.9 eV. Three slower ones hadn't ended, and neither search can find a mechanism that wasn't among its routes.", "On our structures, mostly of non-metals, VASP's single points repeated 133 of r²SCAN+rVV10's barriers to 0.008 eV on average (1% of their mean size), and 159 reaction energies to 0.012 eV (1%). A finer k-mesh moved such values by under 0.01 eV on average (under 1%), and by 0.17 eV at most.", "Energies are electronic ones, extrapolated to no smearing, with no zero-point, thermal or entropy terms and no spin–orbit coupling. They hold for this slab and coverage, and the slab's size wasn't varied for this case."], "doubts": ["Some of these results are doubtful; see the notes after them."], "reacting_bonds": {"site_and_mechanism": "over one Mo atom", "bonds_to_break": ["Co65–C66", "Co65–C67", "Co65–C68", "Co65–C69", "Co65–C70"], "pairs_that_the_search_drew_together": ["Co65–Mo52", "C66–Mo52"]}, "outcome": "4 saddles were found on the path.", "values": [{"quantity": "barrier, for a later part of the step", "definition": "The energy of saddle 4 less that of intermediate 3. It's the path's largest rise from a minimum to a later saddle.", "eV": {"r²SCAN+rVV10": 1.16, "rev-vdW-DF2": 1.26, "RPBE": 0.71}, "agreement": "The slab's 2 methods with dispersion span 0.10 eV, or 9% of r²SCAN+rVV10's value.", "zero_point_term_to_add_eV": {"r²SCAN+rVV10": -0.05}}, {"quantity": "saddle's energy from the gas, for a later part of the step", "definition": "The energy of saddle 4 less that of the reactants apart. It's negative where the saddle lies below the gas's level. In RPBE, another of the path's saddles or minima gives a larger value, which is the one given.", "eV": {"r²SCAN+rVV10": -3.42, "rev-vdW-DF2": -3.2, "RPBE": -0.89}, "agreement": "The slab's 2 methods with dispersion agree on the sign, and span 0.22 eV, or 6% of r²SCAN+rVV10's value. RPBE, without dispersion, has the same sign as r²SCAN+rVV10."}, {"quantity": "reverse barrier, for a part of the step", "definition": "The energy of saddle 4 less that of the path's end. It's the largest such rise on the way back from the path's end. In RPBE, another of the path's saddles or minima gives a larger value, which is the one given.", "eV": {"r²SCAN+rVV10": 1.61, "rev-vdW-DF2": 1.68, "RPBE": 1.82}, "agreement": "The slab's 2 methods with dispersion span 0.07 eV, or 4% of r²SCAN+rVV10's value.", "zero_point_term_to_add_eV": {"r²SCAN+rVV10": -0.05}}, {"quantity": "reaction energy", "definition": "The energy of the path's end less that of the reactants apart. It's negative where the step releases energy. The product is the minimum in which this path ends, and may not be the lowest.", "eV": {"r²SCAN+rVV10": -5.03, "rev-vdW-DF2": -4.89, "RPBE": -2.71}, "agreement": "The slab's 2 methods with dispersion agree on the sign, and span 0.14 eV, or 3% of r²SCAN+rVV10's value. RPBE, without dispersion, has the same sign as r²SCAN+rVV10."}], "notes": ["Where two minima follow each other on the path, the saddle between them wasn't located. They can differ in conformation or in bonding.", "A separate search over sites and conformers found no product of this equation alone that lies more than 0.05 eV below this path's.", "No rate is given, since the barrier or the vibrations that were calculated don't support one."], "states": {"about": "All of these are r²SCAN+rVV10's, unless a key names another method. An atom's number is its place in the cell, and a bonded neighbour is any atom within about 1.3 times the sum of the covalent radii, which at a saddle can be a mere contact. Energies count from the surface before the step, with any arriving gas far away. An imaginary wavenumber is from DFT's curvature along a direction that the optimiser's model gave, so its size is a lower limit. Stiff vibrations are the harmonic ones above 1300 cm⁻¹, of the atoms around the reacting bonds alone. Atoms' moments are Hirshfeld's. Where a molecule has no bound empty level, its LUMO is a state of its box. A d band's centre is taken from 10 eV below the Fermi level to 5 eV above. The dipole is the whole cell's, and is positive where its positive end is on top.", "in_order": [{"state": "the surface before the step", "is": "a minimum", "bonded_neighbours_Å": {"Mo52": "10 Mo at 2.65 to 3.14"}, "bader_charges_e": {"Mo52": -0.07}, "work_function_eV": 4.74, "d_band_centres_from_the_fermi_level_eV": {"Mo52": -0.34}, "dipole_e_Å": 0.08}, {"state": "the arriving gas", "is": "a molecule of CoC₁₀H₁₀", "lengths_Å": {"Co65–C66": 2.12, "Co65–C67": 2.06, "Co65–C68": 2.12, "Co65–C69": 2.09, "Co65–C70": 2.07}, "bonded_neighbours_Å": {"Co65": "10 C at 2.06 to 2.12", "C66": "H71 1.08, C70 1.41, C67 1.43, Co65 2.12", "C67": "H72 1.08, C66 1.43, C68 1.43, Co65 2.06", "C68": "H73 1.08, C69 1.41, C67 1.43, Co65 2.12", "C69": "H74 1.08, C68 1.41, C70 1.44, Co65 2.09", "C70": "H75 1.08, C66 1.41, C69 1.44, Co65 2.07"}, "bader_charges_e": {"Co65": 0.79, "C66": -0.1, "C67": -0.14, "C68": -0.1, "C69": -0.12, "C70": -0.13}, "moments_muB": {"molecule": 1.0, "Co65": 0.81}, "homo_lumo_gap_eV": {"r²SCAN+rVV10": 0.87}}, {"state": "the path's start", "is": "a minimum", "energy_eV": -3.51, "lengths_Å": {"Co65–C66": 2.14, "Co65–C67": 2.42, "Co65–C68": 2.16, "Co65–C69": 2.1, "Co65–C70": 2.1, "Co65–Mo52": 2.53, "C66–Mo52": 2.83}, "stiff_vibrations_per_cm": [1344, 1396, 1427, 1991, 2606, 3193, 3209, 3224], "bonded_neighbours_Å": {"Mo52": "C67 2.50, Co65 2.53, 10 Mo at 2.64 to 3.34", "Co65": "C78 2.01, C77 2.03, C69 2.10, C70 2.10, C66 2.14, C68 2.16, Mo52 2.53, Mo53 2.57, Mo49 2.87, Mo56 3.02", "C66": "H71 1.08, C70 1.42, C67 1.47, Co65 2.14", "C67": "H72 1.19, C66 1.47, C68 1.50, Mo64 2.25, Mo52 2.50", "C68": "H73 1.13, C69 1.43, C67 1.50, Co65 2.16, Mo49 2.25", "C69": "H74 1.08, C70 1.41, C68 1.43, Co65 2.10", "C70": "H75 1.08, C69 1.41, C66 1.42, Co65 2.10"}, "bader_charges_e": {"Mo52": 0.19, "Co65": 0.22, "C66": -0.15, "C67": -0.36, "C68": -0.32, "C69": -0.1, "C70": -0.08, "sum over the atoms from the gas": -1.81}, "work_function_eV": 3.49, "dipole_e_Å": 0.82, "other_bonds_since_the_reactants": "Mo49–Co65, Mo49–C68, Mo49–H73, Mo52–C67, Mo53–Co65, Mo53–C76, Mo56–Co65, Mo56–C79 and 7 more formed, and Co65–C76, Co65–C79 and Co65–C80 parted"}, {"state": "saddle 1", "is": "a saddle", "energy_eV": -3.47, "lengths_Å": {"Co65–C66": 2.11, "Co65–C67": 2.53, "Co65–C68": 2.4, "Co65–C69": 2.16, "Co65–C70": 2.06, "Co65–Mo52": 2.5, "C66–Mo52": 2.73}, "imaginary_wavenumber_per_cm": 211, "stiff_vibrations_per_cm": [1337, 1386, 1429, 2112, 2801, 3184, 3204, 3220], "bonded_neighbours_Å": {"Mo52": "Co65 2.50, C67 2.54, 10 Mo at 2.65 to 3.33", "Co65": "C78 1.99, C77 2.02, C70 2.06, C66 2.11, C69 2.16, Mo52 2.50, Mo53 2.52, Mo49 2.89, Mo56 2.96", "C66": "H71 1.08, C70 1.43, C67 1.48, Co65 2.11", "C67": "H72 1.18, C66 1.48, C68 1.49, Mo64 2.24, Mo52 2.54, Mo49 2.66", "C68": "H73 1.11, C69 1.43, C67 1.49, Mo49 2.25", "C69": "H74 1.08, C70 1.40, C68 1.43, Co65 2.16", "C70": "H75 1.08, C69 1.40, C66 1.43, Co65 2.06"}, "bader_charges_e": {"Mo52": 0.2, "Co65": 0.19, "C66": -0.17, "C67": -0.37, "C68": -0.28, "C69": -0.1, "C70": -0.09, "sum over the atoms from the gas": -1.81}, "work_function_eV": 3.56, "dipole_e_Å": 0.78, "other_bonds_since_the_reactants": "Mo49–Co65, Mo49–C67, Mo49–C68, Mo53–Co65, Mo53–C76, Mo56–Co65, Mo56–C79, Mo56–C80 and 6 more formed, and Co65–C76, Co65–C79 and Co65–C80 parted"}, {"state": "intermediate 1", "is": "a minimum", "energy_eV": -4.42, "lengths_Å": {"Co65–C66": 2.18, "Co65–C67": 3.04, "Co65–C68": 3.03, "Co65–C69": 2.22, "Co65–C70": 1.93, "Co65–Mo52": 2.34, "C66–Mo52": 2.85}, "stiff_vibrations_per_cm": [1342, 1368, 2750, 2985, 3137, 3152, 3173], "bonded_neighbours_Å": {"Mo52": "Co65 2.34, 10 Mo at 2.65 to 3.39", "Co65": "C70 1.93, C78 2.03, C77 2.06, C66 2.18, C69 2.22, Mo52 2.34, Mo53 2.41, Mo49 2.65, Mo56 2.87", "C66": "H71 1.08, C70 1.43, C67 1.48, Co65 2.18", "C67": "H72 1.10, C66 1.48, C68 1.52, Mo64 2.16", "C68": "H73 1.12, C67 1.52, C69 1.52, Mo49 2.36, Mo61 2.41, Mo64 2.55", "C69": "H74 1.08, C70 1.44, C68 1.52, Co65 2.22, Mo49 2.39", "C70": "H75 1.08, C66 1.43, C69 1.44, Co65 1.93"}, "bader_charges_e": {"Mo52": 0.18, "Co65": 0.05, "C66": -0.14, "C67": -0.28, "C68": -0.41, "C69": -0.23, "C70": -0.13, "sum over the atoms from the gas": -2.08}, "work_function_eV": 3.67, "dipole_e_Å": 0.71, "other_bonds_since_the_reactants": "Mo49–Co65, Mo49–C68, Mo49–C69, Mo53–Co65, Mo53–C76, Mo53–C77, Mo56–Co65, Mo56–C79 and 8 more formed, and Co65–C76, Co65–C79 and Co65–C80 parted"}, {"state": "intermediate 2", "is": "a minimum", "energy_eV": -4.42, "lengths_Å": {"Co65–C66": 2.06, "Co65–C67": 3.13, "Co65–C68": 3.56, "Co65–C69": 3.0, "Co65–C70": 2.03, "Co65–Mo52": 2.42, "C66–Mo52": 2.67}, "other_bonds_since_the_reactants": "Mo49–Co65, Mo49–C68, Mo49–C69, Mo52–C67, Mo53–Co65, Mo56–Co65, Mo56–C79, Mo56–C80 and 7 more formed, and Co65–C76 and Co65–C80 parted"}, {"state": "saddle 2", "is": "a saddle", "energy_eV": -4.36, "lengths_Å": {"Co65–C66": 2.06, "Co65–C67": 3.19, "Co65–C68": 3.74, "Co65–C69": 3.13, "Co65–C70": 2.05, "Co65–Mo52": 2.4, "C66–Mo52": 2.64}, "imaginary_wavenumber_per_cm": 129, "stiff_vibrations_per_cm": [1314, 1343, 2939, 3075, 3128, 3137, 3152], "bonded_neighbours_Å": {"Mo52": "Co65 2.40, C67 2.63, C66 2.64, 10 Mo at 2.63 to 3.42", "Co65": "C78 1.93, C70 2.05, C66 2.06, C79 2.19, C77 2.20, Mo53 2.32, Mo52 2.40, Mo56 2.63, Mo49 2.83", "C66": "H71 1.08, C70 1.46, C67 1.48, Co65 2.06, Mo52 2.64", "C67": "H72 1.09, C66 1.48, C68 1.51, Mo64 2.24, Mo52 2.63", "C68": "H73 1.10, C69 1.49, C67 1.51, Mo61 2.38, Mo64 2.40", "C69": "H74 1.08, C70 1.46, C68 1.49, Mo49 2.26", "C70": "H75 1.08, C66 1.46, C69 1.46, Co65 2.05"}, "bader_charges_e": {"Mo52": 0.26, "Co65": 0.05, "C66": -0.19, "C67": -0.3, "C68": -0.38, "C69": -0.23, "C70": -0.15, "sum over the atoms from the gas": -2.1}, "work_function_eV": 3.66, "dipole_e_Å": 0.71, "other_bonds_since_the_reactants": "Mo49–Co65, Mo49–C69, Mo53–Co65, Mo56–Co65, Mo56–C79, Mo56–C80, Mo57–C76, Mo57–C80 and 4 more formed, and Co65–C76 and Co65–C80 parted"}, {"state": "intermediate 3", "is": "a minimum", "energy_eV": -4.57, "lengths_Å": {"Co65–C66": 2.03, "Co65–C67": 3.22, "Co65–C68": 3.93, "Co65–C69": 3.34, "Co65–C70": 2.08, "Co65–Mo52": 2.36, "C66–Mo52": 2.63}, "stiff_vibrations_per_cm": [1334, 3078, 3090, 3096, 3121, 3138], "bonded_neighbours_Å": {"Mo52": "Co65 2.36, C66 2.63, C67 2.68, 9 Mo at 2.64 to 3.17", "Co65": "C78 1.92, C66 2.03, C70 2.08, C77 2.17, C79 2.19, Mo52 2.36, Mo53 2.37, Mo56 2.69, Mo49 2.71", "C66": "H71 1.09, C70 1.46, C67 1.48, Co65 2.03, Mo52 2.63", "C67": "H72 1.09, C66 1.48, C68 1.50, Mo64 2.26, Mo52 2.68", "C68": "H73 1.09, C69 1.49, C67 1.50, Mo64 2.31, Mo61 2.44", "C69": "H74 1.09, C68 1.49, C70 1.50, Mo61 2.37, Mo49 2.39", "C70": "H75 1.09, C66 1.46, C69 1.50, Co65 2.08, Mo49 2.49"}, "bader_charges_e": {"Mo52": 0.25, "Co65": 0.08, "C66": -0.19, "C67": -0.28, "C68": -0.31, "C69": -0.32, "C70": -0.22, "sum over the atoms from the gas": -2.17}, "work_function_eV": 3.61, "dipole_e_Å": 0.74, "other_bonds_since_the_reactants": "Mo49–Co65, Mo49–C69, Mo49–C70, Mo52–C67, Mo53–Co65, Mo53–C76, Mo53–C77, Mo56–Co65 and 9 more formed, and Co65–C76 and Co65–C80 parted"}, {"state": "saddle 3", "is": "a saddle", "energy_eV": -3.89, "lengths_Å": {"Co65–C66": 1.99, "Co65–C67": 3.18, "Co65–C68": 3.93, "Co65–C69": 3.35, "Co65–C70": 2.08, "Co65–Mo52": 2.42, "C66–Mo52": 2.72}, "imaginary_wavenumber_per_cm": 203, "stiff_vibrations_per_cm": [1336, 3056, 3068, 3089, 3116, 3158], "bonded_neighbours_Å": {"Mo52": "Co65 2.42, 10 Mo at 2.64 to 3.39", "Co65": "C66 1.99, C78 2.05, C70 2.08, C77 2.15, C79 2.16, Mo52 2.42, Mo53 2.48, Mo49 2.74, Mo56 2.91", "C66": "H71 1.09, C70 1.46, C67 1.49, Co65 1.99", "C67": "H72 1.09, C66 1.49, C68 1.50, Mo64 2.25", "C68": "H73 1.09, C69 1.49, C67 1.50, Mo64 2.29, Mo61 2.46", "C69": "H74 1.09, C70 1.49, C68 1.49, Mo61 2.29, Mo49 2.45", "C70": "H75 1.08, C66 1.46, C69 1.49, Co65 2.08, Mo49 2.51"}, "bader_charges_e": {"Mo52": 0.26, "Co65": 0.17, "C66": -0.17, "C67": -0.28, "C68": -0.32, "C69": -0.34, "C70": -0.21, "sum over the atoms from the gas": -1.89}, "work_function_eV": 3.55, "dipole_e_Å": 0.78, "other_bonds_since_the_reactants": "Mo49–Co65, Mo49–C69, Mo49–C70, Mo53–Co65, Mo53–C76, Mo53–C77, Mo56–Co65, Mo56–C76 and 7 more formed, and Co65–C76 parted"}, {"state": "intermediate 4", "is": "a minimum", "energy_eV": -3.96, "lengths_Å": {"Co65–C66": 2.01, "Co65–C67": 3.21, "Co65–C68": 3.98, "Co65–C69": 3.41, "Co65–C70": 2.11, "Co65–Mo52": 2.47, "C66–Mo52": 2.67}, "other_bonds_since_the_reactants": "Mo49–Co65, Mo49–C69, Mo49–C70, Mo52–C67, Mo53–Co65, Mo53–C76, Mo53–C77, Mo56–Co65 and 8 more formed"}, {"state": "saddle 4", "is": "a saddle", "energy_eV": -3.42, "lengths_Å": {"Co65–C66": 2.61, "Co65–C67": 3.87, "Co65–C68": 4.95, "Co65–C69": 4.65, "Co65–C70": 3.33, "Co65–Mo52": 2.9, "C66–Mo52": 2.44}, "imaginary_wavenumber_per_cm": 51, "stiff_vibrations_per_cm": [1341, 1348, 3049, 3103, 3115, 3129, 3197], "bonded_neighbours_Å": {"Mo52": "C66 2.44, C67 2.60, 10 Mo at 2.70 to 3.23, Co65 2.90", "Co65": "C80 2.15, C76 2.16, C79 2.18, C77 2.18, C78 2.21, Mo53 2.42, Mo56 2.48, Mo52 2.90", "C66": "H71 1.09, C70 1.44, C67 1.47, Mo52 2.44, Mo49 2.60", "C67": "H72 1.09, C66 1.47, C68 1.50, Mo64 2.30, Mo52 2.60", "C68": "H73 1.09, C69 1.48, C67 1.50, Mo64 2.34, Mo61 2.48", "C69": "H74 1.09, C70 1.44, C68 1.48, Mo61 2.34, Mo49 2.59", "C70": "H75 1.08, C69 1.44, C66 1.44, Mo49 2.25"}, "bader_charges_e": {"Mo52": 0.25, "Co65": 0.17, "C66": -0.27, "C67": -0.27, "C68": -0.29, "C69": -0.25, "C70": -0.19, "sum over the atoms from the gas": -1.36}, "moments_muB": {"cell": 1.32, "Mo52": 0.04, "Co65": 1.35, "C66": 0.01, "C67": 0.0, "C68": 0.0, "C69": 0.0, "C70": 0.0}, "work_function_eV": 3.69, "dipole_e_Å": 0.7, "other_bonds_since_the_reactants": "Mo49–C66, Mo49–C69, Mo49–C70, Mo53–Co65, Mo56–Co65, Mo61–C68, Mo61–C69, Mo64–C67 and 1 more formed"}, {"state": "the path's end", "is": "a minimum", "energy_eV": -5.03, "lengths_Å": {"Co65–C66": 4.17, "Co65–C67": 5.45, "Co65–C68": 4.39, "Co65–C69": 5.04, "Co65–C70": 4.74, "Co65–Mo52": 4.28, "C66–Mo52": 2.38}, "stiff_vibrations_per_cm": [1349, 1359, 3116, 3122, 3138, 3159, 3196], "bonded_neighbours_Å": {"Mo52": "C66 2.38, C67 2.55, 10 Mo at 2.70 to 3.24", "Co65": "C80 2.09, C78 2.09, C79 2.10, C76 2.12, C77 2.12, Mo57 2.34, Mo56 2.37, Mo53 2.78, Mo60 2.82", "C66": "H71 1.09, C70 1.44, C67 1.47, Mo52 2.38, Mo49 2.53", "C67": "H72 1.09, C66 1.47, C68 1.49, Mo64 2.31, Mo52 2.55", "C68": "H73 1.08, C69 1.48, C67 1.49, Mo64 2.34, Mo61 2.52", "C69": "H74 1.09, C70 1.44, C68 1.48, Mo61 2.41, Mo49 2.55", "C70": "H75 1.08, C66 1.44, C69 1.44, Mo49 2.24"}, "bader_charges_e": {"Mo52": 0.19, "Co65": -0.14, "C66": -0.27, "C67": -0.28, "C68": -0.28, "C69": -0.26, "C70": -0.19, "sum over the atoms from the gas": -1.51}, "work_function_eV": 3.86, "dipole_e_Å": 0.6, "other_bonds_since_the_reactants": "Mo49–C66, Mo49–C69, Mo49–C70, Mo52–C67, Mo53–Co65, Mo56–Co65, Mo57–Co65, Mo60–Co65 and 4 more formed"}]}, "structures": {"about": "Positions in Å of the reacting groups and the atoms that hold them, with the vacuum along +z. The slab is periodic in its plane, so two bonded atoms may be printed a cell apart. The minima and saddles are r²SCAN+rVV10's.", "the path's start": "Mo49 3.64 5.12 12.69; Mo52 4.50 2.47 12.66; Mo53 6.41 5.20 12.85; Mo56 7.22 2.52 12.77; Mo57 9.04 5.15 12.60; Mo60 10.04 2.57 12.55; Mo61 0.85 5.20 12.50; Mo64 1.81 2.58 12.61; Co65 5.25 3.81 14.67; C66 3.77 2.44 15.39; C67 2.92 3.20 14.46; C68 3.25 4.61 14.84; C69 3.95 4.63 16.09; C70 4.23 3.30 16.43; H71 3.81 1.36 15.43; H72 1.76 2.93 14.53; H73 2.64 5.50 14.53; H74 4.19 5.52 16.66; H75 4.74 2.98 17.33; C76 8.24 4.80 14.63; C77 7.00 4.54 15.41; C78 6.88 3.10 15.61; C79 7.93 2.41 14.89; C80 8.84 3.43 14.34; H81 8.88 5.57 15.08; H82 6.74 5.26 16.17; H83 6.52 2.65 16.52; H84 8.36 1.49 15.29; H85 9.92 3.26 14.60", "saddle 1": "Mo49 3.63 5.12 12.70; Mo52 4.51 2.48 12.68; Mo53 6.41 5.21 12.84; Mo56 7.22 2.53 12.77; Mo57 9.04 5.15 12.60; Mo60 10.03 2.56 12.55; Mo61 0.84 5.21 12.51; Mo64 1.80 2.57 12.59; Co65 5.32 3.81 14.64; C66 3.79 2.52 15.31; C67 2.86 3.27 14.44; C68 3.10 4.68 14.84; C69 3.92 4.71 16.01; C70 4.26 3.39 16.35; H71 3.81 1.44 15.37; H72 1.73 2.92 14.54; H73 2.37 5.50 14.64; H74 4.17 5.60 16.57; H75 4.77 3.08 17.25; C76 8.27 4.79 14.64; C77 7.03 4.55 15.42; C78 6.91 3.12 15.63; C79 7.94 2.41 14.90; C80 8.85 3.42 14.34; H81 8.93 5.56 15.08; H82 6.76 5.28 16.17; H83 6.55 2.67 16.55; H84 8.35 1.49 15.29; H85 9.93 3.24 14.59", "saddle 2": "Mo49 3.74 5.20 12.74; Mo52 4.44 2.47 12.79; Mo53 6.40 5.26 12.64; Mo56 7.25 2.56 12.70; Mo57 9.09 5.17 12.63; Mo60 9.96 2.52 12.58; Mo61 0.87 5.12 12.58; Mo64 1.82 2.59 12.61; Co65 5.65 3.85 14.33; C66 3.97 3.15 15.29; C67 2.66 2.81 14.68; C68 1.92 4.11 14.46; C69 2.87 5.21 14.82; C70 4.07 4.60 15.39; H71 4.36 2.47 16.04; H72 2.13 1.98 15.15; H73 0.92 4.21 14.90; H74 2.47 6.11 15.27; H75 4.60 5.13 16.17; C76 8.53 4.86 14.69; C77 7.20 5.04 15.35; C78 6.78 3.79 15.89; C79 7.40 2.77 15.07; C80 8.64 3.37 14.42; H81 9.35 5.33 15.24; H82 6.93 5.99 15.78; H83 6.24 3.62 16.81; H84 7.39 1.72 15.36; H85 9.58 2.88 14.76", "saddle 3": "Mo49 3.64 5.17 12.74; Mo52 4.44 2.47 12.77; Mo53 6.40 5.24 12.65; Mo56 7.25 2.61 12.73; Mo57 9.11 5.13 12.60; Mo60 10.00 2.52 12.52; Mo61 0.97 5.11 12.69; Mo64 1.81 2.54 12.54; Co65 5.35 3.93 14.48; C66 3.70 3.17 15.29; C67 2.50 2.52 14.68; C68 1.44 3.56 14.55; C69 2.14 4.88 14.65; C70 3.51 4.61 15.18; H71 4.07 2.70 16.20; H72 2.21 1.57 15.12; H73 0.51 3.41 15.09; H74 1.64 5.71 15.13; H75 3.85 5.32 15.92; C76 7.90 4.53 14.46; C77 6.85 5.30 15.18; C78 6.28 4.49 16.21; C79 6.68 3.16 15.99; C80 7.62 3.13 14.91; H81 8.98 4.90 14.62; H82 6.84 6.38 15.21; H83 5.66 4.84 17.03; H84 6.39 2.29 16.57; H85 8.35 2.31 14.81", "saddle 4": "Mo49 3.64 5.18 12.73; Mo52 4.53 2.59 12.79; Mo53 6.37 5.23 12.59; Mo56 7.28 2.50 12.61; Mo57 9.06 5.10 12.63; Mo60 9.96 2.54 12.53; Mo61 0.89 5.09 12.66; Mo64 1.83 2.56 12.57; Co65 6.47 3.82 14.55; C66 3.88 3.71 14.86; C67 2.74 2.80 14.67; C68 1.52 3.67 14.61; C69 2.00 5.06 14.73; C70 3.41 5.07 14.96; H71 4.70 3.38 15.50; H72 2.69 1.89 15.25; H73 0.64 3.36 15.16; H74 1.37 5.87 15.11; H75 3.95 5.86 15.47; C76 8.35 4.58 15.30; C77 7.28 5.31 15.93; C78 6.53 4.38 16.69; C79 7.08 3.08 16.51; C80 8.21 3.20 15.66; H81 9.24 5.04 14.87; H82 7.13 6.37 15.87; H83 5.65 4.62 17.27; H84 6.72 2.17 16.96; H85 8.88 2.40 15.39", "the path's end": "Mo49 3.68 5.15 12.69; Mo52 4.50 2.54 12.67; Mo53 6.41 5.16 12.61; Mo56 7.25 2.55 12.65; Mo57 9.12 5.18 12.64; Mo60 9.93 2.57 12.61; Mo61 0.94 5.12 12.67; Mo64 1.80 2.58 12.56; Co65 8.18 3.91 14.36; C66 4.04 3.67 14.71; C67 2.86 2.79 14.61; C68 1.66 3.69 14.62; C69 2.18 5.07 14.74; C70 3.60 5.03 14.92; H71 5.00 3.32 15.07; H72 2.82 1.88 15.19; H73 0.80 3.37 15.18; H74 1.59 5.89 15.16; H75 4.18 5.81 15.40; C76 9.39 4.42 16.02; C77 8.24 5.23 16.02; C78 7.10 4.38 16.09; C79 7.55 3.03 16.16; C80 8.98 3.05 16.09; H81 10.41 4.78 15.99; H82 8.22 6.31 15.96; H83 6.08 4.72 16.15; H84 6.94 2.15 16.24; H85 9.62 2.19 16.11"}, "notes_on_the_results": {"doubts": ["Co65–C69 parted between intermediate 1 and intermediate 2, where no saddle was located, so the saddles given are those of other parts of the step.", "At the path's start Co65–C67 parted already. No saddle was located for that, and one may lie higher.", "In saddle 4 the molecule comes within 2.8 Å of its periodic image, so the values are those of a crowded layer.", "The path starts where Co65–C76, Co65–C79 and Co65–C80 parted already. No path up to there was converged, so a higher saddle may come first."]}, "run_times": ["search for the step's paths with the learned potential PET-MAD and D3(BJ) (85 atoms): 5,717 s on 16 vCPUs (Intel Xeon).", "first guesses at the step's saddles with the learned potential PET-MAD and D3(BJ) (85 atoms): 365 s on 16 vCPUs (Intel Xeon).", "searches for saddles and their ends with a learned potential, and not DFT, 3 runs (85 atoms): 22 to 831 s each on one shared H100.", "turning groups about their bonds, with no energies: 2 s on 4 vCPUs (Intel Xeon).", "relaxations with a learned potential, and not DFT, 2 runs (85 atoms): 36 to 66 s each on one shared H100.", "checks of the proposed structures with the learned potential PET-MAD and D3(BJ), 2 runs (85 atoms): 14 to 411 s each on 8 vCPUs (AMD EPYC, Intel Xeon).", "r²SCAN+rVV10 relaxation in our DFT code, with the learned potential PET-MAD choosing the steps (64 atoms): 136 s on 16 vCPUs (AMD EPYC).", "r²SCAN+rVV10 single point in our DFT code, with a search for lower electronic states (64 atoms): 494 s on 16 vCPUs (AMD EPYC).", "r²SCAN+rVV10 relaxation of a molecule in our DFT code, with the learned potential PET-MAD choosing the steps (21 atoms): 68 s on 16 vCPUs (AMD EPYC).", "r²SCAN+rVV10 single point of a molecule in our DFT code, with a search for lower electronic states (21 atoms): 27 s on 16 vCPUs (AMD EPYC).", "r²SCAN+rVV10 search for saddles and their ends in our DFT code, with the learned potential PET-MAD choosing the steps (85 atoms): 34,321 s on 32 vCPUs (Intel Xeon).", "r²SCAN+rVV10 single point in our DFT code, with a search for lower electronic states, 16 runs (85 atoms): 207 to 846 s each on 32 vCPUs (AMD EPYC, Intel Xeon).", "r²SCAN+rVV10 relaxation in our DFT code, with the learned potential PET-MAD choosing the steps, 6 runs (85 atoms): 503 to 2,592 s each on 32 vCPUs (AMD EPYC, Intel Xeon).", "search for the lowest product with the learned potential PET-MAD and D3(BJ) (85 atoms): 487 s on 16 vCPUs (AMD EPYC).", "rev-vdW-DF2 single point of a molecule in our DFT code, with a search for lower electronic states (21 atoms): 26 s on 16 vCPUs (AMD EPYC).", "RPBE single point of a molecule in our DFT code, with a search for lower electronic states (21 atoms): 19 s on 16 vCPUs (AMD EPYC).", "rev-vdW-DF2 single point in our DFT code, with a search for lower electronic states (64 atoms): 246 s on 16 vCPUs (AMD EPYC).", "RPBE single point in our DFT code, with a search for lower electronic states (64 atoms): 235 s on 16 vCPUs (AMD EPYC).", "rev-vdW-DF2 single points on 8 structures in our DFT code, with a search for lower electronic states (85 atoms): 1,979 s on 32 vCPUs (AMD EPYC).", "RPBE single points on 8 structures in our DFT code, with a search for lower electronic states (85 atoms): 5,130 s on 32 vCPUs (Intel Xeon).", "r²SCAN+rVV10 force constants by finite differences in our DFT code, 9 runs (21 to 85 atoms): 239 to 4,659 s each on 16 vCPUs (AMD EPYC, AMD EPYC 9755, Intel Xeon).", "r²SCAN+rVV10 force constants by finite differences in our DFT code (85 atoms): 3,959 s on 32 vCPUs (Intel Xeon)."]}